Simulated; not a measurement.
{"formula": "Zr2WMn3", "space_group": "R-3m", "property": "plasma frequency and Fermi velocity", "method": {"name": "r²SCAN", "program": "The DFT code and BoltzTraP2 26.3.1", "known_error": "In our tests on 28 metals, its plasma frequencies missed the measured ones by 13% in the median and were mostly too high, most of all in the magnets Fe and FeSn, at 1.7 and 2.6 times the measured."}, "notes": ["BoltzTraP2 interpolated the bands from 231 irreducible k-points. The sums over the Fermi surface are at 300 K, without spin–orbit coupling. The plasma frequency is Drude's, unscreened. All electrons are taken to have one mean free path λ, which isn't calculated. Correlations that make electrons heavier are left out.", "These are the figures of the magnetic order that is given, and can change much with that order.", "The remaining notes are on the crystal's structure and ground state.", "r²SCAN can give a metal moments that are too large, or that the real one lacks, and can choose the wrong order."], "values": {"plasma_frequency_eV": 3.53, "rms_fermi_velocity_1e5_m_per_s": 3.6, "resistivity_times_mean_free_path_1e-16_ohm_m2": 15.8, "lowest_plasma_frequency_eV": 3.17, "highest_plasma_frequency_eV": 4.16, "resistivity_times_mean_free_path_along_best_axis_1e-16_ohm_m2": 11.6, "resistivity_times_mean_free_path_along_worst_axis_1e-16_ohm_m2": 19.3, "spin_polarisation_of_current_percent": 53}, "structure": {"cell": {"a": 5.245, "c": 12.122}, "sites": [["Zr", "6c", 0, 0, 0.3752], ["W", "3a", 0, 0, 0], ["Mn", "9d", 0.5, 0, 0.5]], "relaxed_in": "r²SCAN", "starting_structure": "a calculated one from the Alexandria database"}, "ground_state": {"method": "r²SCAN", "program": "dft", "energy_above_hull_meV_per_atom": 84, "magnetic_order": "ferrimagnetic"}, "notes_on_the_results": {"notes": ["The plasma frequency is 3.17 eV in the ab plane and 4.16 along c, with a root mean square of 3.53.", "The resistivity times λ is 19.3 × 10⁻¹⁶ Ω m² in the ab plane and 11.6 along c, with a harmonic mean of 15.8.", "The mean plasma frequency is 3.09 eV for the majority spin and 1.71 eV for the minority spin, which add in squares. In these sums the two spins have 0.30 and 0.30 states per eV and atom, with root-mean-square velocities of 4.46 and 2.46 × 10⁵ m/s. With one relaxation time, the current's spin polarisation is 53%, in favour of the majority spin."]}, "run_times": {"this_property": ["r²SCAN single point with band energies, 3 runs (6 atoms, 1,024 k-points, spin-polarised): from 7 s (bands at 85 k-points) to 15 s (bands at 320 k-points) on 16 vCPUs (AMD EPYC), summing to 34 s.", "BoltzTraP2, band interpolation and Boltzmann transport, 2 runs (6 atoms, 10 bands): 6 s (85 irreducible k-points) and 6 s (231 irreducible k-points) on 4 vCPUs (Intel Xeon).", "Together these used 9.9 vCPU-minutes."]}}